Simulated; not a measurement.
{"formula": "Ni2Pt9Au", "space_group": "P4/mmm", "property": "orbital make-up of the electronic states", "method": {"name": "r²SCAN, with Löwdin's projections of the states", "program": "our DFT code", "known_error": "In our tests on 61 crystals, our DFT code and VASP agreed within 0.05 eV on a centre and 1 point on a share nine times in ten, but another choice of orbitals often changes a share by 10 to 60% of itself, and typically moves a centre by 0.1 eV, or by 0.3 for an early metal's d and 0.7 for a metal's p."}, "notes": ["Our DFT code projects the states on free atoms' orbitals, made orthogonal by Löwdin's method, and our own script averages over energy, so counts and shares are approximate.", "A shell's centre is the mean energy of the middle 80% of its filled states, over all its element's atoms, and its marks are the means around their 10% and 90% points. Its count includes its share of the bonds, so a formally empty shell has one too.", "Energies are from the Fermi level, and states are counted down to −12 eV. A shell may have gaps between its marks, so its centre is a mean and needn't be a level. Weight in a distant band can pull a mark far out, and the centre too.", "Densities of states are of both spins, and are converged to about 5%, except beside narrow peaks and in dips. Those at the Fermi level are averaged over about 0.1 eV, so beside a steep edge they take in its tail.", "The rest of the states lies in shells that aren't named, such as most elements' outer s, or in no orbital, as between the atoms. Most metals' empty p shells aren't projected on, so their neighbours' counts and shares take in part of that weight.", "These states are calculated without spin–orbit coupling, which would split Au 5d and Pt 5d.", "The remaining notes are on the crystal's structure and ground state.", "r²SCAN can give a metal moments that are too large, or that the real one lacks, and can choose the wrong order."], "structure": {"cell": {"a": 3.892, "c": 11.724}, "sites": [["Ni", "2g", 0, 0, 0.3364], ["Pt", "1c", 0.5, 0.5, 0], ["Pt", "2e", 0, 0.5, 0.5], ["Pt", "2h", 0.5, 0.5, 0.3389], ["Pt", "4i", 0, 0.5, 0.1774], ["Au", "1a", 0, 0, 0]], "relaxed_in": "r²SCAN", "starting_structure": "a calculated one from the Alexandria database"}, "values": {"filled_shells": {"Ni 3d": {"electrons_per_atom": 8.7, "centre_eV": -2.03, "lower_mark_eV": -4.2, "upper_mark_eV": -0.4}, "Pt 5d": {"electrons_per_atom": 9.0, "centre_eV": -3.42, "lower_mark_eV": -6.1, "upper_mark_eV": -0.8}, "Au 5d": {"electrons_per_atom": 9.6, "centre_eV": -4.5, "lower_mark_eV": -6.5, "upper_mark_eV": -1.4}}, "states_at_the_fermi_level_per_eV_per_atom": 1.21, "mean_states_per_eV_per_atom_in_ranges_from_the_fermi_level": {"−1.5 to 0 eV": 1.4, "−0.3 to 0 eV": 1.19, "0 to 0.3 eV": 1.14, "0 to 1.5 eV": 0.58}, "shares_at_the_fermi_level_percent": {"Pt 5d": 66, "Ni 3d": 26, "Au 5d": 2, "the rest": 6}, "states_at_the_fermi_level_per_eV_per_atom_of_its_element": {"Ni 3d": 1.91, "Pt 5d": 1.06, "Au 5d": 0.34}}, "ground_state": {"method": "r²SCAN", "program": "our DFT code", "energy_above_hull_meV_per_atom": 34, "magnetic_order": "antiferromagnetic"}, "notes_on_the_results": {"notes": ["Within 1.5 eV of the Fermi level the density of states, per eV and atom and averaged over about 0.1 eV, is highest (1.72) at −0.90 eV. Within 1.5 eV of the Fermi level it is lowest (0.19) at the upper end of that range."]}, "run_times": {"this_property": ["Our DFT code, r²SCAN single point with density of states (24 atoms, 147 k-points, 864-point k-mesh for the density of states, spin-polarised): 2.6 min on 16 vCPUs (AMD EPYC)."]}}